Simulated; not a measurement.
{"formula": "C16H12Ca3N2O16", "space_group": "P-1", "property": "spin–orbit splittings at the band edges", "method": {"name": "r²SCAN with spin–orbit coupling", "program": "dft", "known_error": "In our tests on 11 semiconductors with no atom heavier than tellurium, r²SCAN's split-off energies were typically 5% under the measured ones (in Carrier and Wei, arXiv:cond-mat/0403409), while its gaps are usually too narrow, and its spin splittings have had only one test against measurement (Sakano et al., arXiv:1205.3005)."}, "notes": ["The bands, and so the gap, were made self-consistent with spin–orbit coupling, with no atom moved.", "The crystal has an inversion, which with time reversal keeps every level twofold, so no band's spins are split.", "The remaining notes are on the crystal's structure and ground state.", "The gap in r²SCAN+rVV10 is typically 20 to 30% too narrow, by our tests."], "structure": {"cell": {"a": 6.642, "b": 8.604, "c": 10.002, "alpha": 108.58, "beta": 99.48, "gamma": 98.48}, "sites": [["Ca", "1a", 0, 0, 0], ["Ca", "2i", 0.4442, 0.4418, 0.6706], ["C", "2i", 0.0754, 0.6053, 0.3471], ["C", "2i", 0.1562, 0.7916, 0.4182], ["C", "2i", 0.1711, 0.8707, 0.5655], ["C", "2i", 0.2168, 0.8868, 0.3365], ["C", "2i", 0.2556, 0.0418, 0.6266], ["C", "2i", 0.291, 0.0589, 0.4066], ["C", "2i", 0.2855, 0.139, 0.7856], ["C", "2i", 0.3501, 0.1754, 0.328], ["O", "2i", 0.0855, 0.7365, 0.9418], ["O", "2i", 0.0962, 0.4571, 0.6363], ["O", "2i", 0.1901, 0.5265, 0.2737], ["O", "2i", 0.2139, 0.0639, 0.8614], ["O", "2i", 0.2991, 0.1169, 0.192], ["O", "2i", 0.3819, 0.2905, 0.8301], ["O", "2i", 0.4464, 0.3234, 0.4046], ["O", "2i", 0.4666, 0.6621, 0.8919], ["N", "2i", 0.315, 0.133, 0.5487], ["H", "2i", 0.0198, 0.3563, 0.1326], ["H", "2i", 0.1228, 0.8003, 0.6317], ["H", "2i", 0.2196, 0.7135, 0.9212], ["H", "2i", 0.2057, 0.8284, 0.2214], ["H", "2i", 0.4459, 0.2418, 0.1185], ["H", "2i", 0.4724, 0.3369, 0.0106]], "relaxed_in": "r²SCAN+rVV10", "starting_structure": "a measured one from the Crystallography Open Database"}, "values": {"r²SCAN_gap_without_the_coupling_eV": 3.27, "r²SCAN_gap_with_the_coupling_eV": 3.27, "valence_top_at": "Γ", "conduction_bottom_at": "Γ", "valence_spin_splitting_meV": 0, "valence_spin_splitting_coefficient_α_eV_Å": 0, "conduction_spin_splitting_meV": 0, "conduction_spin_splitting_coefficient_α_eV_Å": 0}, "ground_state": {"method": "r²SCAN+rVV10", "program": "dft", "energy_above_hull_meV_per_atom": 135, "magnetic_order": "none"}, "notes_on_the_results": {"notes": ["Without the coupling, neither edge is a threefold level that lies clear of the other bands, so no split-off energy is given."]}, "run_times": {"this_property": ["r²SCAN single point, 2 runs (49 atoms): 10 s (24 k-points) and 26 s (96 k-points) on 16 vCPUs (AMD EPYC).", "r²SCAN single point with band energies, 2 runs (49 atoms, 24 k-points): 15 s (bands at 7 k-points) and 31 s (bands at 84 k-points) on 16 vCPUs (AMD EPYC).", "r²SCAN+SOC single point with band energies (49 atoms, 24 k-points, with a search for the band edges over many further k-points): 36 s on 16 vCPUs (AMD EPYC).", "Together these used 31 vCPU-minutes."]}}